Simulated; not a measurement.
{"formula": "RbNiUSe3", "space_group": "Cmcm", "property": "relaxed structure and formation energy", "method": {"name": "r²SCAN+rVV10", "program": "dft", "known_error": "On compounds of Pa to Cm in our tests, with or without rVV10, it missed over 50 measured formation enthalpies by 0.07 to 0.08 eV per atom and 147 volumes by 2.2% on average. Its competing phases and elements may have used any of our builds. Put on one zero, their energies agreed within 0.13 meV per atom in nine of ten, but about one magnetic run in fifty ended in another state."}, "notes": ["A learned potential took the relaxation's first steps, and DFT finished it. No distortion of lower symmetry was looked for, except any that an order of spins or orbitals brings, so the crystal may be unstable against one.", "The values with spin–orbit coupling rest on a further run, with no atom moved and the spins started along c. All the others leave it out. With Pa to Cm we haven't tested the coupling's effect on the formation energy against measurement, and it can differ much between functionals and between programs.", "The hull is built from a list of measured and predicted phases of these elements, in the same method. Most of those were relaxed by a learned potential and then loosely by DFT, which in a few left the potential's cell as it was.", "In our tests the cohesive energies of 22 transition metals missed by 0.4 eV per atom on average, and a compound carries its elements' errors in proportion.", "In our tests the cohesive energies of Th to Cm missed by up to 1 eV per atom.", "The states at the Fermi level are averaged over about 0.1 eV.", "A label such as Se1 counts that element's sites, in the structure's order.", "The formation energy is relative to bcc Rb, ferromagnetic fcc Ni, α-U and trigonal Se.", "Our list of phases has no other structure of this formula, so none was compared.", "A partly filled 5f shell has several states in r²SCAN, and a calculation can end in one that is up to 0.1 eV per atom above the lowest, with another gap and another ranking of the magnetic orders.", "The moments on uranium are the spins alone, without the orbital moment, which opposes the spin and is usually as large or larger. The real moments on uranium, and their order, may be quite different, or they may vanish.", "Uranium has no stable isotope, so this crystal is radioactive.", "r²SCAN puts the filled 5f levels of uranium too high and the empty ones too low, which can close a gap, and then makes its magnetic order unreliable.", "Without a U, r²SCAN+rVV10 can turn an insulating sulfide or selenide with moments into a metal, as r²SCAN did GaV₄S₈ in our tests, though most such metals had no gap in HSE06 either.", "r²SCAN+rVV10 can give a metal moments that are too large, or that the real one lacks, and can choose the wrong order."], "caution": "Some of these results are doubtful; see the notes after them.", "values": {"formation_energy_eV_per_atom": -1.272, "energy_above_hull_meV_per_atom": 0, "cohesive_energy_eV_per_atom": 4.58, "band_gap_eV": 0.0, "states_at_fermi_level_per_eV_per_atom": 0.33, "unenhanced_sommerfeld_coefficient_mJ_per_K2_per_mol_of_atoms": 0.78, "density_g_per_cm3": 6.44, "volume_Å3_per_atom": 26.6, "magnetic_order": "ferrimagnetic", "kind_of_order_is_decided_in_this_method": false, "net_moment_μB_per_formula_unit": 1.0, "formation_energy_with_spin_orbit_eV_per_atom": -1.277, "band_gap_with_spin_orbit_eV": 0.0, "states_at_fermi_level_with_spin_orbit_per_eV_per_atom": 0.37, "dimensions_of_bonding": 3, "is_polar": false, "nearest_neighbours_Å": {"Ni–Se": 2.4, "U–Se": 2.79, "Rb–Se": 3.41}, "neighbours": {"Rb": "8 Se (2 at 3.41, 4 at 3.45 and 2 at 3.77 Å)", "Ni": "4 Se (2 at 2.40 and 2 at 2.42 Å) [NiSe₄ tetrahedron]", "U": "6 Se (2 at 2.79 and 4 at 2.83 Å) [USe₆ octahedron]", "Se1": "2 Ni at 2.42 Å (112° apart), 2 U at 2.79 Å and 2 Rb at 3.41 Å", "Se2": "1 Ni at 2.40 Å, 2 U at 2.83 Å and 3 Rb (2 at 3.45 and 1 at 3.77 Å)"}, "shortest_distances_of_other_pairs_Å": {"Ni–U": 3.37, "Rb–Ni": 3.93}, "lowest_mixture_of_other_formulas": [{"formula": "Rb2U2Se5", "space_group": "Cmce", "share_of_atoms": 0.75, "formation_energy_eV_per_atom": -1.573, "structure_is_from": "Alexandria"}, {"formula": "Ni3Se2", "space_group": "R32", "share_of_atoms": 0.208, "formation_energy_eV_per_atom": -0.295, "structure_is_from": "the Materials Project"}, {"formula": "Ni", "share_of_atoms": 0.042}], "energy_above_that_mixture_meV_per_atom": -32}, "structure": {"cell": {"a": 4.018, "b": 14.953, "c": 10.625}, "sites": [["Rb", "4c", 0, 0.2591, 0.25], ["Ni", "4c", 0, 0.5333, 0.25], ["U", "4a", 0, 0, 0], ["Se", "4c", 0, 0.9434, 0.25], ["Se", "8f", 0, 0.3749, 0.5648]], "relaxed_in": "r²SCAN+rVV10", "before_relaxation": {"source": "a calculated one from the Open Quantum Materials Database", "space_group": "Cmcm", "cell": {"a": 4.005, "b": 15.571, "c": 10.439}, "sites": [["Rb", "4c", 0, 0.2567, 0.25], ["Ni", "4c", 0, 0.527, 0.25], ["U", "4a", 0, 0, 0], ["Se", "4c", 0, 0.9396, 0.25], ["Se", "8f", 0, 0.3813, 0.5656]]}}, "notes_on_the_results": {"notes": ["Through its 4 Se, Ni shares edges with 4 U, and corners with 2 Ni (Ni–Se–Ni 112°). Through its 6 Se, U shares edges with 4 Ni and 2 U, and corners with 2 U (U–Se–U 145°). That count leaves out Rb.", "The relaxed crystal is itself among the listed phases, one from OQMD.", "The magnetic order is undecided, since the lowest states are too close to rank with confidence."]}, "run_times": {"relaxation_and_ground_state": ["The learned potential PET-OMat, first guess at the structure, which DFT may not use (12 atoms): 11 s on 4 vCPUs (AMD EPYC).", "r²SCAN+rVV10 single point (12 atoms, 48 k-points, spin-polarised): 68 s on 4 vCPUs (AMD EPYC).", "r²SCAN+rVV10 single point, 2 runs (spin-polarised, light settings): 67 s (12 atoms, 144 k-points) and 8.6 min (24 atoms, 72 k-points) on 16 vCPUs.", "r²SCAN+rVV10 relaxation (12 atoms, 120 k-points, spin-polarised, 7 steps): 3.9 min on 16 vCPUs (AMD EPYC).", "r²SCAN+rVV10 single point (12 atoms, 144 k-points, light settings): 13 s on 4 vCPUs (AMD EPYC).", "r²SCAN+rVV10 single point, 12 runs (spin-polarised): from 15 s (12 atoms, 144 k-points, light settings) to 2.0 min (24 atoms, 72 k-points, light settings) on 16 vCPUs, summing to 9.1 min.", "r²SCAN+rVV10 single point with band energies, 2 runs (12 atoms, 288 k-points, spin-polarised): 18 s (bands at 8 k-points) and 92 s (bands at 160 k-points) on 16 vCPUs.", "r²SCAN+rVV10 single point with density of states (12 atoms, 81 k-points, 648-point k-mesh for the density of states, spin-polarised): 23 s on 16 vCPUs (AMD EPYC).", "r²SCAN+rVV10+SOC single point with density of states (12 atoms, 81 k-points, 648-point k-mesh for the density of states): 85 s on 16 vCPUs (AMD EPYC).", "Together these used 7.1 vCPU-hours."]}}